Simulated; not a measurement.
{"formula": "MnV(PO4)2F2", "space_group": "P-1", "property": "infrared spectrum", "method": {"name": "r²SCAN+U (U = 1.7 eV on Mn and 1 eV on V), from the harmonic vibrations at Γ and the Born charges, with those charges from Berry phases, and with the electronic permittivity in HSE06", "program": "dft", "known_error": "In our tests of r²SCAN on 200 measured infrared and Raman lines of 41 crystals, half of the frequencies were within 1.6% and nine in ten within 7%, soft ones worst, but no intensity was compared with a measurement; none of those tests was on a magnet."}, "notes": ["By symmetry, the optical modes are 18Ag, seen in Raman spectra alone; and 21Au, seen in infrared spectra alone.", "Only a few kinds of bond are examined in naming a mode's motion, so it may also stretch others.", "The lines are at their harmonic, transverse frequencies. Stability away from Γ wasn't calculated. Intensities are areas, averaged over directions and for a mole of the formula as it's written. A relative one has the largest as 100, and is null where symmetry forbids the line. Only the main shares of the kinetic energy are given.", "The remaining notes are on the crystal's structure and ground state.", "In our tests on oxides, the gap in r²SCAN with a U missed measured ones by 0.5 eV on average, and was about as often too wide as too narrow.", "r²SCAN+U can choose the wrong magnetic order, or give one to a crystal that really has none."], "caution": "Some of these results are doubtful; see the notes after them.", "values": {"infrared_active_lines": 21, "strongest_line_cm-1": 860, "its_intensity_km_per_mol": 5142, "total_intensity_km_per_mol": 21875, "highest_polar_longitudinal_frequency_cm-1": 1219, "lines": [{"frequency_cm-1": 115, "symmetry": "Ag", "relative_intensity": null, "raman_active": true, "kinetic_energy": "O 50%, F 31%, P 19%", "motion": "shifts PO₄ groups"}, {"frequency_cm-1": 124, "symmetry": "Au", "relative_intensity": 0, "raman_active": false, "kinetic_energy": "O 48%, Mn 25%, V 17%"}, {"frequency_cm-1": 134, "symmetry": "Ag", "relative_intensity": null, "raman_active": true, "kinetic_energy": "O 87%", "motion": "turns PO₄ groups"}, {"frequency_cm-1": 153, "symmetry": "Au", "relative_intensity": 4, "raman_active": false, "kinetic_energy": "Mn 39%, O 33%"}, {"frequency_cm-1": 155, "symmetry": "Ag", "relative_intensity": null, "raman_active": true, "kinetic_energy": "O 80%", "motion": "turns PO₄ groups"}, {"frequency_cm-1": 190, "symmetry": "Au", "relative_intensity": 2, "raman_active": false, "kinetic_energy": "O 56%, Mn 30%"}, {"frequency_cm-1": 207, "symmetry": "Ag", "relative_intensity": null, "raman_active": true, "kinetic_energy": "O 64%, F 34%"}, {"frequency_cm-1": 219, "symmetry": "Au", "relative_intensity": 29, "raman_active": false, "kinetic_energy": "F 53%, O 18%"}, {"frequency_cm-1": 230, "symmetry": "Au", "relative_intensity": 14, "raman_active": false, "kinetic_energy": "F 53%, O 24%, Mn 15%"}, {"frequency_cm-1": 250, "symmetry": "Au", "relative_intensity": 27, "raman_active": false, "kinetic_energy": "O 55%, F 21%, V 21%"}, {"frequency_cm-1": 262, "symmetry": "Ag", "relative_intensity": null, "raman_active": true, "kinetic_energy": "F 49%, O 41%"}, {"frequency_cm-1": 280, "symmetry": "Au", "relative_intensity": 13, "raman_active": false, "kinetic_energy": "O 43%, V 27%"}, {"frequency_cm-1": 289, "symmetry": "Ag", "relative_intensity": null, "raman_active": true, "kinetic_energy": "O 58%, F 31%"}, {"frequency_cm-1": 300, "symmetry": "Au", "relative_intensity": 2, "raman_active": false, "kinetic_energy": "O 44%, F 24%, Mn 21%"}, {"frequency_cm-1": 321, "symmetry": "Au", "relative_intensity": 7, "raman_active": false, "kinetic_energy": "O 59%, Mn 23%"}, {"frequency_cm-1": 327, "symmetry": "Ag", "relative_intensity": null, "raman_active": true, "kinetic_energy": "O 59%, F 24%, P 17%"}, {"frequency_cm-1": 373, "symmetry": "Au", "relative_intensity": 34, "raman_active": false, "kinetic_energy": "O 64%, V 21%"}, {"frequency_cm-1": 390, "symmetry": "Ag", "relative_intensity": null, "raman_active": true, "kinetic_energy": "O 74%, P 20%", "motion": "shifts PO₄ groups"}, {"frequency_cm-1": 397, "symmetry": "Au", "relative_intensity": 5, "raman_active": false, "kinetic_energy": "O 61%, Mn 18%"}, {"frequency_cm-1": 413, "symmetry": "Ag", "relative_intensity": null, "raman_active": true, "kinetic_energy": "O 91%", "motion": "bends PO₄ groups"}, {"frequency_cm-1": 438, "symmetry": "Ag", "relative_intensity": null, "raman_active": true, "kinetic_energy": "O 90%", "motion": "bends PO₄ groups"}, {"frequency_cm-1": 446, "symmetry": "Au", "relative_intensity": 4, "raman_active": false, "kinetic_energy": "O 55%, V 16%"}, {"frequency_cm-1": 478, "symmetry": "Au", "relative_intensity": 18, "raman_active": false, "kinetic_energy": "O 76%", "motion": "bends PO₄ groups"}, {"frequency_cm-1": 513, "symmetry": "Ag", "relative_intensity": null, "raman_active": true, "kinetic_energy": "F 75%, O 18%", "motion": "stretches V–F"}, {"frequency_cm-1": 548, "symmetry": "Ag", "relative_intensity": null, "raman_active": true, "kinetic_energy": "O 69%, P 21%", "motion": "bends PO₄ groups"}, {"frequency_cm-1": 563, "symmetry": "Au", "relative_intensity": 10, "raman_active": false, "kinetic_energy": "O 45%, P 30%", "motion": "bends PO₄ groups"}, {"frequency_cm-1": 587, "symmetry": "Au", "relative_intensity": 16, "raman_active": false, "kinetic_energy": "F 49%, V 40%", "motion": "stretches V–F"}, {"frequency_cm-1": 594, "symmetry": "Ag", "relative_intensity": null, "raman_active": true, "kinetic_energy": "O 66%, P 34%", "motion": "bends PO₄ groups"}, {"frequency_cm-1": 607, "symmetry": "Ag", "relative_intensity": null, "raman_active": true, "kinetic_energy": "O 60%, P 33%", "motion": "bends PO₄ groups"}, {"frequency_cm-1": 611, "symmetry": "Au", "relative_intensity": 0, "raman_active": false, "kinetic_energy": "O 59%, P 23%", "motion": "bends PO₄ groups"}, {"frequency_cm-1": 654, "symmetry": "Au", "relative_intensity": 4, "raman_active": false, "kinetic_energy": "O 61%, P 22%", "motion": "bends PO₄ groups"}, {"frequency_cm-1": 860, "symmetry": "Au", "relative_intensity": 100, "raman_active": false, "kinetic_energy": "O 58%, P 38%", "motion": "stretches P–O antisymmetrically"}, {"frequency_cm-1": 881, "symmetry": "Ag", "relative_intensity": null, "raman_active": true, "kinetic_energy": "O 70%, P 30%", "motion": "stretches P–O antisymmetrically"}, {"frequency_cm-1": 965, "symmetry": "Au", "relative_intensity": 67, "raman_active": false, "kinetic_energy": "O 72%, P 27%", "motion": "stretches P–O antisymmetrically"}, {"frequency_cm-1": 1050, "symmetry": "Ag", "relative_intensity": null, "raman_active": true, "kinetic_energy": "O 98%", "motion": "stretches P–O symmetrically"}, {"frequency_cm-1": 1058, "symmetry": "Au", "relative_intensity": 9, "raman_active": false, "kinetic_energy": "O 90%", "motion": "stretches P–O"}, {"frequency_cm-1": 1073, "symmetry": "Au", "relative_intensity": 59, "raman_active": false, "kinetic_energy": "O 59%, P 41%", "motion": "stretches P–O antisymmetrically"}, {"frequency_cm-1": 1075, "symmetry": "Ag", "relative_intensity": null, "raman_active": true, "kinetic_energy": "O 61%, P 39%", "motion": "stretches P–O antisymmetrically"}, {"frequency_cm-1": 1121, "symmetry": "Ag", "relative_intensity": null, "raman_active": true, "kinetic_energy": "O 66%, P 33%", "motion": "stretches P–O antisymmetrically"}]}, "structure": {"cell": {"a": 5.041, "b": 5.091, "c": 7.235, "alpha": 109.17, "beta": 106.01, "gamma": 93.11}, "sites": [["Mn", "1a", 0, 0, 0], ["V", "1h", 0.5, 0.5, 0.5], ["P", "2i", 0.0772, 0.3747, 0.7471], ["O", "2i", 0.1463, 0.1391, 0.8281], ["O", "2i", 0.156, 0.6645, 0.9146], ["O", "2i", 0.2418, 0.3602, 0.5925], ["O", "2i", 0.2376, 0.6823, 0.3774], ["F", "2i", 0.3843, 0.1936, 0.263]], "relaxed_in": "r²SCAN+U (U = 1.7 eV on Mn and 1 eV on V)", "starting_structure": "a calculated one from the Materials Project"}, "ground_state": {"method": "r²SCAN+U", "program": "dft", "energy_above_hull_meV_per_atom": 18, "magnetic_order": "antiferromagnetic"}, "notes_on_the_results": {"notes": ["Those differ slightly, which adds to the error of any difference between the runs, and can by itself fail a check.", "The field's k-mesh was a little too coarse. So HSE06's response is corrected by half of the change that PBEsol+U shows from that mesh to a converged one, since HSE06's electronic permittivity changed by about that share in our tests. Uncorrected, the mean electronic permittivity is 3.93. In our tests HSE06's electronic permittivity was 5% below the measured one in MnO, and 7 to 25% below PBEsol+U's in four oxides.", "The Born charges, as means over directions and each element's atoms, are 3.72 for Mn, 6.62 for V, 5.21 for P, −2.27 for O and −1.29 for F. A line's dipole needn't follow from the mean Born charges, since their principal values run from 2.31 to 4.66 for Mn, from 4.44 to 9.24 for V, from 3.86 to 6.37 for P, from −6.04 to −0.82 for O and from −2.53 to −0.58 for F."]}, "run_times": {"this_property": ["r²SCAN+U finite-difference Γ-point phonons with their ground state (28 atoms, 48 k-points, spin-polarised): 22 min on 16 vCPUs (AMD EPYC).", "r²SCAN+U single point with Berry-phase polarisation, 43 runs (28 atoms, 108 k-points, spin-polarised): 33 to 72 s each on 16 vCPUs, summing to 36 min.", "HSE06 single point (28 atoms, 16 k-points, spin-polarised): 5.2 min on 16 vCPUs (AMD EPYC).", "HSE06 DFPT permittivity and Born charges with their ground state (28 atoms, 16 k-points, spin-polarised): 34 min on 32 vCPUs (AMD EPYC).", "PBEsol+U single point, 3 runs (28 atoms, spin-polarised): from 12 s (32 k-points) to 25 s (120 k-points) on 16 vCPUs (AMD EPYC), summing to 50 s.", "PBEsol+U search for the lowest filling of the orbitals (28 atoms, 9 k-points, spin-polarised, light settings): 17 s on 4 vCPUs (AMD EPYC).", "PBEsol+U single point with band energies, 2 runs (28 atoms, 120 k-points, spin-polarised): 36 s (bands at 67 k-points) and 43 s (bands at 103 k-points) on 16 vCPUs (AMD EPYC).", "PBEsol+U DFPT permittivity and Born charges with their ground state (28 atoms, 16 k-points, spin-polarised): 2.6 min on 16 vCPUs (AMD EPYC).", "PBEsol+U DFPT permittivity and Born charges with their ground state (28 atoms, 72 k-points, further k-points of its own for the field's response, spin-polarised): 3.1 min on 16 vCPUs (AMD EPYC).", "Together these used 37 vCPU-hours."]}}